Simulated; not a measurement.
{"formula": "SbHBrCl6", "space_group": "P1", "property": "relaxed structure and formation energy", "method": {"name": "r²SCAN+rVV10", "program": "dft", "known_error": "On molecular and organic crystals with hydrogen in our tests, none with a Hubbard U, it put 14 formation energies 0.1 eV per atom below their measured enthalpies, and made volumes 5% too small, on average. Its competing phases and elements may have used any of our builds. Put on one zero, their energies agreed within 0.13 meV per atom in nine of ten, but about one magnetic run in fifty ended in another state."}, "notes": ["The values with spin–orbit coupling rest on a further run, with no atom moved. All the others leave it out.", "The hull is built from a list of measured and predicted phases of these elements, in the same method. Most of those were relaxed by a learned potential and then loosely by DFT, which in a few left the potential's cell as it was.", "The states at the Fermi level are averaged over about 0.1 eV.", "A label such as Cl1 counts that element's sites, in the structure's order.", "Our list of phases has no other structure of this formula, so none was compared."], "caution": "Some of these results are doubtful; see the notes after them.", "structure": {"cell": {"a": 6.379, "b": 6.596, "c": 7.761, "alpha": 69.06, "beta": 80.84, "gamma": 59.42}, "sites": [["Sb", "1a", 0, 0, 0], ["H", "1a", 0.0161, 0.5292, 0.9265], ["Br", "1a", 0.3361, 0.3067, 0.4821], ["Cl", "1a", 0.0274, 0.2241, 0.1708], ["Cl", "1a", 0.3587, 0.0144, 0.779], ["Cl", "1a", 0.3686, 0.5687, 0.186], ["Cl", "1a", 0.7104, 0.3508, 0.7771], ["Cl", "1a", 0.723, 0.8894, 0.1912], ["Cl", "1a", 1.0141, 0.7089, 0.7802]], "relaxed_in": "r²SCAN+rVV10", "before_relaxation": {"source": "a calculated one from the Alexandria database", "space_group": "P1", "cell": {"a": 7.072, "b": 7.178, "c": 8.171, "alpha": 64.97, "beta": 78.64, "gamma": 61.04}, "sites": [["Sb", "1a", 0, 0, 0], ["H", "1a", 0.0049, 0.5383, 0.9288], ["Br", "1a", 0.3008, 0.3261, 0.4804], ["Cl", "1a", 0.0275, 0.2115, 0.1503], ["Cl", "1a", 0.3309, 0.0228, 0.766], ["Cl", "1a", 0.3352, 0.5932, 0.1917], ["Cl", "1a", 0.7424, 0.3226, 0.7768], ["Cl", "1a", 0.7474, 0.8879, 0.2005], ["Cl", "1a", 0.9948, 0.7264, 0.7935]]}}, "values": {"formation_energy_eV_per_atom": -0.636, "energy_above_hull_meV_per_atom": 109, "cohesive_energy_eV_per_atom": 2.25, "band_gap_eV": 0.0, "states_at_fermi_level_per_eV_per_atom": 0.23, "unenhanced_sommerfeld_coefficient_mJ_per_K2_per_mol_of_atoms": 0.53, "density_g_per_cm3": 2.63, "volume_Å3_per_atom": 29.17, "magnetic_order": "none", "formation_energy_with_spin_orbit_eV_per_atom": -0.633, "band_gap_with_spin_orbit_eV": 0.0, "states_at_fermi_level_with_spin_orbit_per_eV_per_atom": 0.23, "dimensions_of_bonding": 1, "is_polar": true, "nearest_neighbours_Å": {"H–Cl": 1.31, "Sb–Cl": 2.36, "Br–Cl": 2.38}, "neighbours": {"Sb": "6 Cl at 2.36 to 2.95 Å", "H": "1 Cl at 1.31 Å, facing 1 Cl at 2.20 Å (Cl–H···Cl 179°)", "Br": "2 Cl at 2.38 and 2.39 Å (173° apart)", "Cl1": "1 H at 2.20 Å (bonded to another atom) and 1 Sb at 2.39 Å", "Cl2 and Cl3": "1 Br at 2.38 to 2.39 Å and 1 Sb at 2.65 Å (Br–Cl–Sb 124 to 129°)", "Cl4 and Cl5": "1 Sb at 2.36 Å", "Cl6": "1 H at 1.31 Å and 1 Sb at 2.95 Å"}, "lowest_mixture_of_other_formulas": [{"formula": "SbCl5", "space_group": "P2_1/c", "share_of_atoms": 0.667, "formation_energy_eV_per_atom": -0.907, "structure_is_from": "the Materials Project"}, {"formula": "HCl", "space_group": "Cmc2_1", "share_of_atoms": 0.222, "formation_energy_eV_per_atom": -0.632, "structure_is_from": "the Materials Project"}, {"formula": "Br2", "share_of_atoms": 0.111}], "energy_above_that_mixture_meV_per_atom": 109}, "notes_on_the_results": {"notes": ["DFT reaches this structure both by itself and after a learned potential has taken the relaxation's first steps. No distortion of lower symmetry was looked for, except any that an order of spins or orbitals brings, so the crystal may be unstable against one.", "The strongest bonds, judged by their lengths, form chains, and the shortest contact between those is H–Cl at 2.20 Å. Between atoms other than H it is Cl–Cl at 3.51 Å.", "The formation energy is relative to rhombohedral Sb, H₂ molecules, solid Br₂ and Cl₂ molecules.", "No lower state came from starting with parallel or opposed spins.", "In our runs, under 1% of the halogen-rich crystals that began from a measured structure were metals without moments. So the real crystal may distort, split its valences or take moments, and have a gap, though HSE06 seldom opened one in such a metal's own structure."]}, "run_times": {"relaxation_and_ground_state": ["The learned potential PET-MAD, first guess at the structure, which DFT may not use (9 atoms): 16 s on 4 vCPUs (Intel Xeon).", "r²SCAN+rVV10 single point, 2 runs (9 atoms): 13 s (80 k-points, light settings) and 40 s (32 k-points, spin-polarised) on 4 vCPUs (Intel Xeon).", "r²SCAN+rVV10 single point, 10 runs: from 12 s (9 atoms, 96 k-points, light settings) to 29 s (18 atoms, 40 k-points, spin-polarised, light settings) on 16 vCPUs (Intel Xeon), summing to 3.1 min.", "r²SCAN+rVV10 relaxation, 5 runs (9 atoms): from 12 s (60 k-points, 2 steps) to 50 s (144 k-points, 12 steps) on 16 vCPUs (Intel Xeon), summing to 2.4 min.", "r²SCAN+rVV10 single point with band energies (9 atoms, 180 k-points, bands at 474 k-points): 16 s on 16 vCPUs (AMD EPYC).", "r²SCAN+rVV10 single point with density of states (9 atoms, 100 k-points, 800-point k-mesh for the density of states): 35 s on 16 vCPUs (Intel Xeon).", "r²SCAN+rVV10+SOC single point with density of states (9 atoms, 100 k-points, 800-point k-mesh for the density of states): 69 s on 16 vCPUs (Intel Xeon).", "Together these used 2.1 vCPU-hours."]}}